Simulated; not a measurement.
{"formula": "Pr3Al4Si6", "space_group": "P-3m1", "property": "electric field gradients and quadrupole couplings", "method": {"name": "r²SCAN", "program": "our DFT code", "known_error": "In our tests on 74 crystals, 83 quadrupole couplings of various elements lay typically 10% from the measured ones, and within 25% four times in five, though small ones can be far off."}, "notes": ["The gradients are for atoms at rest. Vzz is the tensor's principal value of largest size. A coupling is the size of eQVzz/h, for the isotope's tabulated quadrupole moment Q (Stone, IAEA, INDC(NDS)-0833, 2021). A site's number counts its element's sites in the structure's order.", "In our tests on five metals of lanthanides with 4f in the core, each relaxed in both codes, our DFT code's and VASP's gradients at atoms other than the lanthanide and Pt differed by up to a quarter, and small ones and their asymmetries by more.", "Any hyperfine field from the 4f moments of Pr is left out.", "The remaining notes are on the crystal's structure and ground state.", "Pr is calculated as trivalent, with its 4f electrons held in the core, so their moment and levels are left out. Its PAW file is pslibrary's, regenerated with an added f projector that was set by agreement with VASP."], "caution": "Some of these results are doubtful; see the notes after them.", "structure": {"cell": {"a": 4.184, "c": 18.192}, "sites": [["Pr", "1a", 0, 0, 0], ["Pr", "2c", 0, 0, 0.388], ["Al", "2d", "1/3", "2/3", 0.14], ["Al", "2d", "1/3", "2/3", 0.7566], ["Si", "2d", "1/3", "2/3", 0.2793], ["Si", "2d", "1/3", "2/3", 0.503], ["Si", "2d", "1/3", "2/3", 0.8961]], "relaxed_in": "r²SCAN", "starting_structure": "a calculated one from the Materials Project"}, "values": {"sites": {"Pr1": {"Vzz_1e21_V_per_m2": null}, "Pr2": {"Vzz_1e21_V_per_m2": null}, "Al1": {"Vzz_1e21_V_per_m2": -0.22, "asymmetry": 0.0, "Vzz_axis": "along c (towards a neighbouring Si)", "isotope": "27Al", "quadrupole_coupling_size_MHz": 0.796, "highest_NQR_line_MHz": 0.239}, "Al2": {"Vzz_1e21_V_per_m2": -0.01}, "Si1": {"Vzz_1e21_V_per_m2": -0.17, "asymmetry": 0.0}, "Si2": {"Vzz_1e21_V_per_m2": -3.01, "asymmetry": 0.0}, "Si3": {"Vzz_1e21_V_per_m2": -0.56, "asymmetry": 0.0}}}, "ground_state": {"method": "r²SCAN", "program": "our DFT code", "energy_above_hull_meV_per_atom": 19, "magnetic_order_without_4f_moments": "none"}, "notes_on_the_results": {"notes": ["In 10²¹ V/m², Vzz comes out as −0.91 (asymmetry 0.00) at Pr1 and −1.04 (asymmetry 0.00) at Pr2. That isn't given as a value, since the 4f electrons are frozen as a round shell, which leaves out their own gradient.", "By Löwdin's projections, Al1's p orbital along the axis of Vzz holds 0.66 electrons, and the two across it 0.63 each on average; Al2's p orbital along the axis of Vzz holds 0.65 electrons, and the two across it 0.63 each on average. These counts move charge from anions to cations, so they compare only between sites with like neighbours, and to about 0.03 electron. In our tests an imbalance of under 0.2 electron followed the gradient poorly.", "At Si1, Si2 and Si3, a coarser mesh of k-points may change the gradient by up to a quarter, or by 0.04 × 10²¹ V/m² where it is small.", "At Al2 the asymmetry comes out as 0.00, with Vzz along c (towards a neighbouring Si), and 27Al's coupling and highest NQR line as 0.032 and 0.01 MHz. Only Vzz is given as a value, and it shows only that the gradient is near zero, since in a metal so small a one may be mostly the k-mesh's noise."]}, "run_times": {"this_property": ["Our DFT code, r²SCAN single point with electric field gradients, 2 runs (13 atoms): 8 s (900 k-points) and 8 s (441 k-points) on 16 vCPUs (AMD EPYC).", "Our DFT code, r²SCAN single point (13 atoms, 441 k-points): 8 s on 16 vCPUs (AMD EPYC).", "Together these used 6.4 vCPU-minutes."]}}